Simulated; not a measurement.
{"formula": "FeAl", "space_group": "Pm-3m", "property": "relaxed structure and ground state", "method": {"name": "rev-vdW-DF2", "program": "VASP 6.6.1", "in_general": "The crystal is relaxed with density functional theory in VASP, a plane-wave PAW code, using rev-vdW-DF2, a nonlocal van der Waals functional, with spin. DFT starts from a learned potential's guess (PET-MAD or PET-OMat) where that lies near the starting structure, and from the starting structure too where the guess goes far. A few collinear magnetic orders are tried wherever a moment survives, and the relaxation keeps the starting symmetry unless such an order lowers it. All this is at 0 K, for perfectly ordered crystals, without zero-point energy, spin–orbit coupling or a Hubbard U. VASP gives the energies, forces and stresses, and our own optimiser moves the atoms and the cell, with the stress corrected for the finite cutoff.", "caveats": ["This functional's exchange is a GGA's, which makes a magnetic insulator's gap far too narrow, or closes it. In our test rev-vdW-DF2 gave NiCl₂ 1.0 eV, where HSE06 gave 4.2."]}, "notes": ["This functional's exchange is a GGA's, which makes a magnetic insulator's gap far too narrow, or closes it. In our test rev-vdW-DF2 gave NiCl₂ 1.0 eV, where HSE06 gave 4.2."], "values": {"volume_Å3_per_atom": 11.68, "density_g_per_cm3": 5.89, "formation_energy_eV_per_atom": -0.34, "band_gap_eV": 0.0, "magnetic_order": "ferromagnetic", "net_spin_moment_μB_per_formula_unit": 0.67, "largest_atomic_spin_moment_μB": 0.7}, "structure": {"cell": {"a": 2.859}, "sites": [["Fe", "1a", 0, 0, 0], ["Al", "1b", 0.5, 0.5, 0.5]], "relaxed_in": "rev-vdW-DF2", "starting_structure": "a measured one from the Crystallography Open Database", "before_relaxation": {"space_group": "Pm-3m", "cell": {"a": 2.91}, "sites": [["Fe", "1a", 0, 0, 0], ["Al", "1b", 0.5, 0.5, 0.5]]}}, "measured": ["Measured at an unlisted temperature: a = 2.910 Å (Makhlouf et al., Journal of Magnetism and Magnetic Materials 135, 257, 1994; COD 1541193). The relaxed volume is 5.2% smaller."], "notes_on_the_results": {"notes": ["Relaxed FeAl: space group Pm-3m, 2 atoms in the primitive cell, 11.68 Å³ per atom, 5.89 g/cm³", "Neighbours: Fe has 8 Al at 2.48 Å and 6 Fe at 2.86 Å. Al has 8 Fe at 2.48 Å and 6 Al at 2.86 Å.", "Formation energy: −0.340 eV per atom, from ferromagnetic bcc Fe (space group Im-3m) and fcc Al (space group Fm-3m).", "Magnetism: ferromagnetic, with a net moment of 0.67 μB per formula unit (μ₀M = 0.335 T). The moments within atomic spheres, whose radii are about 0.4 of each atom's shortest bond and so grow with it, are Fe 0.70 μB.", "This is the lowest state found from 11 collinear starts. On the structure relaxed from parallel spins, rougher runs with fewer k-points give the states these energies in meV per Fe, by the share of Fe–Fe pairs that are opposed: parallel, 0; 1/6 at 2.86 Å, +7.8; 1/3 at 2.86 Å, +21; half at 2.86 Å, +25. With each relaxed and with the full k-points, the best other state of short period (2/3 at 2.86 Å) lies 13.7 meV per Fe higher. An order that turns over less often, as with two layers up and two down, or unevenly, as with one spin in four, lies closer to parallel spins, at +5.4 meV per Fe with the full k-points, but isn't counted as the best other state. The list leaves out further states, from +29 up.", "Band gap (rev-vdW-DF2): none, so it is a metal. The density of states at the Fermi level, averaged over about 0.1 eV, is 1.05 per eV per atom. Its spin polarisation is 74%, in favour of the minority spin."]}, "run_times": {"this_calculation": ["VASP, rev-vdW-DF2 single point, 15 runs: from 10 s (2 atoms, 13×13×13 k-mesh, light settings) to 3.9 min (8 atoms, 1,728 k-points, spin-polarised) on 16 vCPUs, summing to 13 min.", "The learned potential PET-OMat, finite-difference Hessian to precondition DFT's relaxation, 11 runs: from 7 s (8 atoms) to 10 s (4 atoms) on 4 vCPUs (AMD EPYC), summing to 97 s.", "VASP, rev-vdW-DF2 relaxation, 11 runs (spin-polarised): from 66 s (2 atoms, 2,048 k-points, 3 steps) to 9.4 min (8 atoms, 1,728 k-points, 3 steps) on 16 vCPUs, summing to 43 min.", "VASP, rev-vdW-DF2 single point with band energies (2 atoms, 6,912 k-points, bands at 176 k-points, spin-polarised): 40 s on 16 vCPUs (Intel Xeon).", "Together these used 15 vCPU-hours."]}}